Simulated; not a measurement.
{"formula": "TiCu4ZnAl2", "space_group": "P4/mmm", "property": "optical response and colour of a metal", "method": {"name": "r²SCAN", "program": "dft", "known_error": "In our tests on 21 metals, its reflectance near 633 nm missed the measured one by 4 percentage points in the median, but by 19 to 28 in copper, TiN and AuAl₂, and in an earlier test by 38 in VN."}, "notes": ["The spectrum is that of independent particles, without local fields or spin–orbit coupling. The free electrons' damping isn't calculated, but taken as 0.1 eV. The transitions between bands are smeared by 0.1 eV, and their lifetimes, which would smooth peaks and dips, are left out.", "A reflectance is a flat surface's at normal incidence, and the colour is that of its mirror reflection in daylight. They and ε are means over polarisations. The film is free-standing and has that mean ε, and the sunlight is AM1.5G. The sphere is far smaller than the wavelength, and a value for a range is a mean over photon energy.", "r²SCAN puts the filled d bands of Cu too high, so any transitions from them begin too low, in a true metal by some tenths of an eV.", "The lowest plasmon is taken as the first energy at which ε₁ rises through zero with an ε₂ under 2, or under 5 if that zero is sharp. The strongest peak of energy loss can lie far higher. Over 8 eV ε₁ often grazes zero, so the plasmon can be many eV wide, and another zero could have counted. Its energy hasn't been tested against measurement."], "structure": {"cell": {"a": 4.028, "c": 6.484}, "sites": [["Ti", "1a", 0, 0, 0], ["Cu", "4i", 0, 0.5, 0.2599], ["Zn", "1d", 0.5, 0.5, 0.5], ["Al", "1b", 0, 0, 0.5], ["Al", "1c", 0.5, 0.5, 0]], "relaxed_in": "r²SCAN", "starting_structure": "a calculated one from the Open Quantum Materials Database"}, "values": {"unscreened_plasma_energy_of_free_electrons_eV": 4.89, "least_unscreened_plasma_energy_over_polarisations_eV": 4.21, "polarisation_of_plasmon_and_onset": "across c", "lowest_plasmon_eV": 15.26, "interband_onset_eV": null, "reflectance_percent": {"450 nm": 51, "550 nm": 54, "633 nm": 56, "650 nm": 57}, "permittivity_at_633_nm": {"ε1": -2.9, "ε2": 21}, "interband_ε2": {"0.5 eV": 66, "0.75 eV": 40, "1 eV": 29, "1.25 eV": 30, "1.5 eV": 30, "2 eV": 20, "3 eV": 15, "5 eV": 9.5}, "plasmonic_quality_−ε1/ε2_at_633_nm": 0.14, "colour_CIELAB": {"L*": 79, "a*": 1, "b*": 3, "C*": 3}, "sunlight_absorbed_by_an_opaque_piece_percent": 40, "daylight_through_a_10_nm_film_percent": 23, "width_of_hyperbolic_range_eV": 0.0, "absorption_of_a_small_sphere_in_water_um2_per_um3": {"400 to 700 nm": 14, "700 to 1350 nm": 5.2}, "mean_interband_ε2_from_800_to_2500_nm": 36}, "ground_state": {"method": "r²SCAN", "program": "dft", "energy_above_hull_meV_per_atom": 49, "magnetic_order": "none"}, "notes_on_the_results": {"notes": ["The free electrons' plasma energy is 4.89 eV (5.2 across c and 4.2 along c). The plasmon is given for light polarised across c, where the crystal conducts best. That polarisation's ε₁ first rises through zero at 2.17 eV, but with an ε₂ of 16 that is too damped to count as a plasmon. The lowest zero that is sharp, or has little loss, is the plasmon at 15.26 eV.", "For light polarised across c, the ε₂ of the transitions between bands is already over 1 at 0.3 eV, the lowest energy that is looked at, so no onset is given. A clear window, in which it stays under 1 just above the plasmon, is looked for only where the plasmon lies under 5 eV.", "At 633 nm, by axis, ε is −0.71 + 17i across c and −7.3 + 27i along c. Depending on the polarisation, it reflects 52% across c and 64% along c, a contrast of 12 points.", "The absorption of a small sphere of it in water has no strong, clear peak between 0.5 and 5 eV, but rises to 56 μm² per μm³ by 5 eV. The sphere's plasmon needs ε₁ near −3.5 and a small ε₂.", "From 2.18 eV to 3.41 eV, ε₁ is negative for one polarisation and positive for another, and that is the widest of several such stretches. But to count as hyperbolic it has to be larger in size than ε₂ in both, and no such range is 0.05 eV wide. Within that stretch it comes nearest at 2.92 eV, where ε is 4.4 + 15i across c and −7.9 + 13i along c."]}, "run_times": {"this_property": ["r²SCAN single point with independent-particle optics (8 atoms, 576 k-points, 94 bands, k·p interpolation between the k-points): 47 s on 4 vCPUs (AMD EPYC)."]}}